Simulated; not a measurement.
{"formula": "HfZrMoZn", "space_group": "P4mm", "property": "electric field gradients and quadrupole couplings", "method": {"name": "r²SCAN", "program": "dft", "known_error": "In our tests on 74 crystals, 83 quadrupole couplings of various elements lay typically 10% from the measured ones, and within 25% four times in five, though small ones can be far off."}, "notes": ["The gradients are for atoms at rest. Vzz is the tensor's principal value of largest size. A coupling is the size of eQVzz/h, for the isotope's tabulated quadrupole moment Q (Stone, IAEA, INDC(NDS)-0833, 2021).", "Spin–orbit coupling is left out, which can move the gradients at and beside Hf. In our tests it moved some heavy elements' by next to nothing, and Bi's in Bi₂Se₃ by over half."], "caution": "Some of these results are doubtful; see the notes after them.", "values": {"sites": {"Hf": {"Vzz_1e21_V_per_m2": 9.09, "asymmetry": 0.0, "isotope": "177Hf", "quadrupole_coupling_size_MHz": 741, "highest_NQR_line_MHz": 159}, "Zr": {"Vzz_1e21_V_per_m2": 3.05, "asymmetry": 0.0, "isotope": "91Zr", "quadrupole_coupling_size_MHz": 13.0, "highest_NQR_line_MHz": 3.9}, "Mo": {"Vzz_1e21_V_per_m2": 9.07, "asymmetry": 0.0, "isotope": "95Mo", "quadrupole_coupling_size_MHz": 4.83, "highest_NQR_line_MHz": 1.45}, "Zn": {"Vzz_1e21_V_per_m2": -1.87, "asymmetry": 0.0, "Vzz_axis": "along c (towards a neighbouring Mo)", "isotope": "67Zn", "quadrupole_coupling_size_MHz": 5.53, "highest_NQR_line_MHz": 1.66}}}, "structure": {"cell": {"a": 3.39, "c": 6.408}, "sites": [["Hf", "1a", 0, 0, 0], ["Zr", "1a", 0, 0, 0.4816], ["Mo", "1b", 0.5, 0.5, 0.2384], ["Zn", "1b", 0.5, 0.5, 0.7461]], "relaxed_in": "r²SCAN", "starting_structure": "a calculated one from the Alexandria database"}, "ground_state": {"method": "r²SCAN", "program": "dft", "energy_above_hull_meV_per_atom": 36, "magnetic_order": "none"}, "notes_on_the_results": {"notes": ["At Hf, Zr and Mo, a coarser mesh of k-points may change the gradient by up to a quarter, or by 0.04 × 10²¹ V/m² where it is small."]}, "run_times": {"this_property": ["r²SCAN single point with electric field gradients (4 atoms, 13,750 k-points): 33 s on 16 vCPUs (AMD EPYC).", "r²SCAN single point with electric field gradients (4 atoms, 5,202 k-points): 43 s on 4 vCPUs (AMD EPYC).", "Together these used 12 vCPU-minutes."]}}